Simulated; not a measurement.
{"formula": "SrCrO4", "space_group": "P2_1/c", "property": "relaxed structure and ground state", "method": {"name": "PBE", "program": "dft", "in_general": "The crystal is relaxed with density functional theory in a plane-wave PAW code, using PBE, a GGA functional, with spin. DFT starts from a learned potential's guess (PET-MAD or PET-OMat) where that lies near the starting structure, and from the starting structure too where the guess goes far. A few collinear magnetic orders are tried wherever a moment survives, and the relaxation keeps the starting symmetry unless such an order lowers it. All this is at 0 K, for perfectly ordered crystals, without zero-point energy, spin–orbit coupling, a Hubbard U or long-range dispersion forces."}, "structure": {"cell": {"a": 6.819, "b": 7.492, "c": 8.688, "beta": 126.14}, "sites": [["Sr", "4e", 0.1787, 0.1553, 0.2749], ["Cr", "4e", 0.3088, 0.6627, 0.197], ["O", "4e", 0.1209, 0.6635, 0.6181], ["O", "4e", 0.193, 0.5044, 0.2544], ["O", "4e", 0.3333, 0.5967, 0.0282], ["O", "4e", 0.4137, 0.2166, 0.1215]], "relaxed_in": "PBE", "starting_structure": "a measured one from the Crystallography Open Database", "before_relaxation": {"space_group": "P2_1/c", "cell": {"a": 6.741, "b": 7.375, "c": 8.591, "beta": 126.77}, "sites": [["Sr", "4e", 0.1699, 0.159, 0.2719], ["Cr", "4e", 0.3108, 0.6649, 0.1977], ["O", "4e", 0.1177, 0.6627, 0.6201], ["O", "4e", 0.2022, 0.5055, 0.2584], ["O", "4e", 0.3275, 0.6012, 0.0256], ["O", "4e", 0.4105, 0.2179, 0.1224]]}}, "values": {"volume_Å3_per_atom": 14.94, "density_g_per_cm3": 3.77, "formation_energy_eV_per_atom": -2.421, "band_gap_eV": 2.76, "least_direct_gap_eV": 2.79, "magnetic_order": "none"}, "measured": ["Measured at an unlisted temperature: a = 6.741 Å, b = 7.375 Å, c = 8.591 Å and β = 126.77° (Effenberger and Pertlik, Zeitschrift für Kristallographie, 1986; COD 9014695). The relaxed volume is 4.8% larger. In the measured cell, the relaxed fractional coordinates put every atom within 0.06 Å of its measured place."], "notes_on_the_results": {"notes": ["Relaxed SrCrO₄: space group P2_1/c, 24 atoms in the primitive cell, 14.94 Å³ per atom, 3.77 g/cm³", "Neighbours: Sr has 9 O at 2.60 to 3.02 Å [1 more O at 3.43 Å]. Cr has 4 O (2 at 1.65 and 2 at 1.66 Å) [CrO₄ tetrahedron, angles 105 to 112°]. O1 has 1 Cr at 1.66 Å and 3 Sr (1 at 2.66, 1 at 2.76 and 1 at 3.02 Å). O2 has 1 Cr at 1.66 Å and 2 Sr at 2.63 and 2.65 Å. O3 has 1 Cr at 1.65 Å and 2 Sr at 2.60 and 2.73 Å. O4 has 1 Cr at 1.65 Å and 2 Sr at 2.62 and 2.66 Å. The shortest Sr–Cr distance is 3.36 Å.", "Formation energy: −2.421 eV per atom, from fcc Sr (space group Fm-3m), antiferromagnetic bcc Cr (space group Im-3m) and O₂ molecules.", "Magnetism: no moments survive from a start with parallel spins.", "Band gap (PBE): 2.76 eV, indirect, from the zone-boundary point k = (0.5, 0, 0) to a point near k = (0.1, 0.13, 0.17). The least direct gap is 2.79 eV, at a point near k = (0.42, 0, 0.17). Here k is in the reciprocal axes of the conventional cell."]}, "run_times": {"this_calculation": ["The learned potential PET-OMat, first guess at the structure, which DFT may not use (24 atoms): 11 s on 4 vCPUs (AMD EPYC).", "PBE single point (24 atoms, 36 k-points, spin-polarised): 48 s on 4 vCPUs (Intel Xeon).", "PBE single point (24 atoms, 120 k-points): 7 s on 16 vCPUs (AMD EPYC).", "PBE relaxation (24 atoms, 36 k-points, 6 steps): 8 s on 16 vCPUs (AMD EPYC).", "PBE single point with band energies, 2 runs (24 atoms, 30 k-points): 6 s (bands at 37 k-points) and 11 s (bands at 88 k-points) on 16 vCPUs (AMD EPYC).", "Together these used 12 vCPU-minutes."]}}